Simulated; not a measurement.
{"formula": "La2MoC2", "space_group": "P4_2/mnm", "property": "relaxed structure and formation energy", "method": {"name": "r²SCAN", "program": "dft", "known_error": "On alloys and other crystals with few anions or none in our tests, it missed measured formation enthalpies by 0.05 eV per atom and volumes by 1.5% on average. Its competing phases and elements may have used any of our builds. Put on one zero, their energies agreed within 0.13 meV per atom in nine of ten, but about one magnetic run in fifty ended in another state."}, "notes": ["A learned potential took the relaxation's first steps, and DFT finished it. No distortion of lower symmetry was looked for, except any that an order of spins or orbitals brings, so the crystal may be unstable against one.", "The hull is built from a list of measured and predicted phases of these elements, in the same method. Most of those were relaxed by a learned potential and then loosely by DFT, which in a few left the potential's cell as it was.", "In our tests the cohesive energies of 22 transition metals missed by 0.4 eV per atom on average, and a compound carries its elements' errors in proportion.", "The states at the Fermi level are averaged over about 0.1 eV.", "A label such as C1 counts that element's sites, in the structure's order.", "The formation energy is relative to double hcp La, bcc Mo and graphite.", "Our list of phases has no other structure of this formula, so none was compared."], "structure": {"cell": {"a": 5.834, "c": 10.709}, "sites": [["La", "8j", 0.1933, 0.1933, 0.3447], ["Mo", "4f", 0.1756, 0.1756, 0], ["C", "4c", 0, 0.5, 0], ["C", "4e", 0, 0, 0.138]], "relaxed_in": "r²SCAN", "before_relaxation": {"source": "a guess, made by putting other elements into another crystal's structure, and relaxing or resizing it with learned potentials", "space_group": "P4_2/mnm", "cell": {"a": 5.856, "c": 10.579}, "sites": [["La", "8j", 0.1916, 0.1916, 0.3462], ["Mo", "4f", 0.1739, 0.1739, 0], ["C", "4c", 0, 0.5, 0], ["C", "4e", 0, 0, 0.1357]]}}, "values": {"formation_energy_eV_per_atom": -0.269, "energy_above_hull_meV_per_atom": 0, "cohesive_energy_eV_per_atom": 6.01, "band_gap_eV": 0.0, "states_at_fermi_level_per_eV_per_atom": 0.49, "unenhanced_sommerfeld_coefficient_mJ_per_K2_per_mol_of_atoms": 1.15, "density_g_per_cm3": 7.25, "volume_Å3_per_atom": 18.23, "magnetic_order": "none", "dimensions_of_bonding": 3, "is_polar": false, "nearest_neighbours_Å": {"Mo–C": 2.07, "La–C": 2.54}, "neighbours": {"La": "4 C (1 at 2.54, 2 at 2.69 and 1 at 2.73 Å), 6 La (1 at 3.19, 1 at 3.33 and 4 at 3.61 Å) and 5 Mo (2 at 3.36, 2 at 3.53 and 1 at 3.69 Å)", "Mo": "4 C (2 at 2.07 and 2 at 2.15 Å), 1 Mo at 2.90 Å and 10 La (4 at 3.36, 4 at 3.53 and 2 at 3.69 Å)", "C1": "2 Mo at 2.15 Å (180° apart) and 4 La at 2.69 Å", "C2": "2 Mo at 2.07 Å (89° apart) and 4 La (2 at 2.54 and 2 at 2.73 Å)"}, "lowest_mixture_of_other_formulas": [{"formula": "La2Mo2C3", "space_group": "P2_1/c", "share_of_atoms": 0.7, "formation_energy_eV_per_atom": -0.287, "structure_is_by_analogy": true}, {"formula": "La2C", "space_group": "R-3m", "share_of_atoms": 0.3, "formation_energy_eV_per_atom": -0.223, "structure_is_by_analogy": true}], "energy_above_that_mixture_meV_per_atom": -1}, "notes_on_the_results": {"notes": ["Through its 4 C, La shares edges with 1 La and 2 Mo, and corners with 10 La (La–C–La 72 to 180°) and 4 Mo. Through its 4 C, Mo shares edges with 4 La and 1 Mo, and corners with 8 La and 2 Mo (Mo–C–Mo 180°).", "The relaxed crystal is itself among the listed phases, one built by analogy with a form of Pr₂MoC₂.", "No lower state came from starting with parallel or opposed spins."]}, "run_times": {"relaxation_and_ground_state": ["The learned potential PET-MAD, first guess at the structure, which DFT may not use (20 atoms): 19 s on 4 vCPUs (AMD EPYC).", "r²SCAN single point, 3 runs (20 atoms): from 15 s (100 k-points, light settings) to 29 s (36 k-points, spin-polarised) on 4 vCPUs (AMD EPYC), summing to 60 s.", "r²SCAN single point, 9 runs: from 9 s (20 atoms, 100 k-points, spin-polarised, light settings) to 30 s (40 atoms, 50 k-points, spin-polarised, light settings) on 16 vCPUs (AMD EPYC), summing to 2.3 min.", "r²SCAN relaxation (20 atoms, 100 k-points, 5 steps): 14 s on 16 vCPUs (AMD EPYC).", "r²SCAN single point with band energies (20 atoms, 128 k-points, bands at 72 k-points): 30 s on 16 vCPUs (AMD EPYC).", "Together these used 54 vCPU-minutes."]}}